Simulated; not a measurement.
{"formula": "TiFe6Ga", "space_group": "Cmmm", "property": "orbital make-up of the electronic states", "method": {"name": "r²SCAN, with Löwdin's projections of the states", "program": "our DFT code", "known_error": "In our tests on 61 crystals, our DFT code and VASP agreed within 0.05 eV on a centre and 1 point on a share nine times in ten, but another choice of orbitals often changes a share by 10 to 60% of itself, and typically moves a centre by 0.1 eV, or by 0.3 for an early metal's d and 0.7 for a metal's p."}, "notes": ["Our DFT code projects the states on free atoms' orbitals, made orthogonal by Löwdin's method, and our own script averages over energy, so counts and shares are approximate.", "A shell's centre is the mean energy of the middle 80% of its filled states, over all its element's atoms, and its marks are the means around their 10% and 90% points. Its count includes its share of the bonds, so a formally empty shell has one too.", "Energies are from the Fermi level, and states are counted down to −12 eV, or −17 for Ti 3d, Ga 4s and Ga 4p. A shell may have gaps between its marks, so its centre is a mean and needn't be a level. Weight in a distant band can pull a mark far out, and the centre too.", "Densities of states are of both spins, and are converged to about 5%, except beside narrow peaks and in dips. Those at the Fermi level are averaged over about 0.1 eV, so beside a steep edge they take in its tail.", "The rest of the states lies in shells that aren't named, such as most elements' outer s, or in no orbital, as between the atoms. Most metals' empty p shells aren't projected on, so their neighbours' counts and shares take in part of that weight.", "The remaining notes are on the crystal's structure and ground state.", "r²SCAN puts the magnetic metals Cr, Fe and Co too low in energy beside many of their compounds, so one that has been made can seem unstable, most of all where that element is among its competing phases.", "r²SCAN can give a metal moments that are too large, or that the real one lacks, and can choose the wrong order."], "values": {"filled_shells": {"Ti 3d": {"electrons_per_atom": 3.0, "centre_eV": -2.2, "lower_mark_eV": -4.4, "upper_mark_eV": -0.7}, "Fe 3d": {"electrons_per_atom": 6.8, "centre_eV": -2.46, "lower_mark_eV": -4.3, "upper_mark_eV": -0.8}, "Ga 4s": {"electrons_per_atom": 1.3, "centre_eV": -7.63, "lower_mark_eV": -9.3, "upper_mark_eV": -2.8}, "Ga 4p": {"electrons_per_atom": 2.9, "centre_eV": -3.75, "lower_mark_eV": -6.1, "upper_mark_eV": -0.9}}, "states_at_the_fermi_level_per_eV_per_atom": 0.4, "mean_states_per_eV_per_atom_in_ranges_from_the_fermi_level": {"−1.5 to 0 eV": 1.1, "−0.3 to 0 eV": 0.45, "0 to 0.3 eV": 0.4, "0 to 1.5 eV": 0.56}, "shares_at_the_fermi_level_percent": {"Fe 3d": 66, "Ga 4p": 9, "Ti 3d": 9, "Ga 4s": 1, "the rest": 15}, "states_at_the_fermi_level_per_eV_per_atom_of_its_element": {"Ti 3d": 0.28, "Fe 3d": 0.35, "Ga 4s": 0.038, "Ga 4p": 0.3}}, "structure": {"cell": {"a": 5.908, "b": 8.187, "c": 4.1}, "sites": [["Ti", "2a", 0, 0, 0], ["Fe", "4e", 0.25, 0.25, 0], ["Fe", "4h", 0.2478, 0, 0.5], ["Fe", "4j", 0, 0.2543, 0.5], ["Ga", "2b", 0.5, 0, 0]], "relaxed_in": "r²SCAN", "starting_structure": "a calculated one from the Alexandria database"}, "ground_state": {"method": "r²SCAN", "program": "our DFT code", "energy_above_hull_meV_per_atom": 33, "magnetic_order": "ferrimagnetic"}, "notes_on_the_results": {"notes": ["Within 1.5 eV of the Fermi level the density of states, per eV and atom and averaged over about 0.1 eV, is highest (1.50) at −1.40 eV. Within 1.5 eV of the Fermi level it is lowest (0.40) at +0.20 eV."]}, "run_times": {"this_property": ["Our DFT code, r²SCAN single point with density of states (8 atoms, 576 k-points, 3,136-point k-mesh for the density of states, spin-polarised): 45 s on 16 vCPUs (Intel Xeon)."]}}